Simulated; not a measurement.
{"subject": "4H-SiC with P on 1.56% of the C sites (7.6×10²⁰ cm⁻³)", "series": ["Dopants on 1.56% of the C sites of 4H-SiC (7.6×10²⁰ cm⁻³)", "P on C in 4H-SiC"], "host": {"name": "4H-SiC", "space_group": "P6_3mc", "conventional_vectors_ang": {"a": [1.539, -2.665, 0.0], "b": [-3.078, 0.0, 0.0], "c": [0.0, 0.0, -10.077]}, "about": "Its lattice was relaxed beforehand in our DFT code, with r²SCAN.", "conduction_edge_at": "M", "valence_edge_at": "Γ"}, "cell": {"about": "One neutral dopant in a periodic cell with the undoped lattice, so the dopants form an ordered array, all of them substitutional, with no pairs, clusters or compensating defects. It doesn't show whether so much can be dissolved, or how much of it would be active in a real sample. In particular, one neutral dopant can't form a negative DX centre by taking another's electron.", "formula": "Si64C63P", "nearest_dopants_apart_ang": 10.1, "vectors_ang": [[0.0, 0.0, 10.077], [12.311, 0.0, 0.0], [-6.156, 10.662, 0.0]]}, "structure": {"method": "r²SCAN in VASP 6.6.1 (our patched build), on a k-mesh of 3×3×3, through Γ, with our own optimiser. PBEsol first relaxed 12 starts with no symmetry in a cell of 72 atoms: the dopant on each of the 2 distinct sites, and on the best one or two, with its neighbours moved out or in, with a bond broken in either of two ways, and shaken. r²SCAN then relaxed the lowest few there, each with the symmetry that it nearly had, and the best once more with no symmetry and a bond stretched. The lowest, and up to three others that might be lower at this concentration, were then relaxed in this cell. A form with less symmetry is taken only if it's lower by about 0.03 eV. In r²SCAN, a dopant whose valence differs from the replaced atom's began with a moment, and unless one is given lost it, or was lower without it. A hybrid's own relaxation, which wasn't run, might trap a carrier that this leaves free.", "site": "C 2b, beside 4 Si (hexagonal)", "point_group": "3m", "keeps_the_site's_symmetry": true, "dopant's_move_ang": 0.0, "bonds_ang": ["Si 2.143", "Si 2.143", "Si 2.143", "Si 2.155"], "the_replaced_atom's_bonds_ang": ["Si 1.883", "Si 1.883", "Si 1.883", "Si 1.895"], "atoms_near_the_dopant_ang": ["P 0.000 0.000 0.000", "Si 1.751 1.011 0.710", "Si -1.751 1.011 0.710", "Si 0.000 -2.022 0.710", "Si 0.000 0.000 -2.155", "C -1.562 2.707 -0.006", "C 1.563 -2.706 -0.006", "C 3.125 -0.001 -0.006", "C 1.562 2.707 -0.006", "C -1.563 -2.706 -0.006", "C -3.125 -0.001 -0.006", "C 1.565 0.903 2.553", "C -1.565 0.903 2.553", "C 0.000 -1.807 2.553", "C 1.565 0.904 -2.577", "C -1.565 0.904 -2.577", "C 0.000 -1.807 -2.577", "Si 1.549 -0.894 3.142", "Si 0.000 1.789 3.142", "Si -1.549 -0.894 3.142", "Si 0.000 3.565 0.625", "Si 3.087 -1.782 0.625", "Si -3.087 -1.782 0.625", "Si -1.545 2.673 -1.907", "Si 1.542 -2.674 -1.907", "Si 3.087 0.002 -1.907", "Si 1.545 2.673 -1.907", "Si -3.087 0.002 -1.907", "Si -1.542 -2.674 -1.907"], "other_forms": [{"energy_over_it_eV": 0.01, "site": "C 2a, beside 4 Si (quasi-cubic)", "point_group": "3m", "keeps_the_site's_symmetry": true, "dopant's_move_ang": 0.02, "bonds_ang": ["Si 2.145", "Si 2.145", "Si 2.145", "Si 2.148"]}], "notes": ["Another site or form lies close, and the other methods might prefer it."]}, "lattice_strain": {"method": "r²SCAN in VASP 6.6.1 (our patched build): the doped cell's stress, less the undoped cell's and corrected for the plane waves' cutoff and the forces left on its atoms, over the host's stiffness. This is the strain that would free the cell, to first order, averaged over the dopant's orientations. It includes the free carriers' own effect. The bands below are at the undoped lattice, and the gap's further change is the undoped host's under this strain, in r²SCAN.", "known_error": "Against measured lattices, for 17 dopants in Si, Ge, diamond, GaAs, GaSb and two oxides, the median error in the strain over the dopants' density was 0.25 Å³, or 9%, with every sign right, which passed our check. In those oxides, Nb's in SrTiO₃ was 1% too large, and Sn's in In₂O₃ 37% too small. It has no layered host.", "mean_linear_strain_percent": 0.313, "by_axis_percent": {"across c": 0.306, "along c": 0.327}, "linear_strain_over_the_dopants'_density_ang3": 4.14, "gap's_further_change_eV": -0.006}, "bands": {"method": "Each method is a self-consistent run in VASP 6.6.1 (our patched build) on the structure above, with a Gaussian smearing of 0.08 eV and no spin–orbit coupling. Our own script unfolds its orbitals by projecting them on the host's Bloch states. A doped cell's band edge is where most of the weight of the host's edge state has gone, so the dopant's own states may lie in the gap beyond it. Where the dopant splits degenerate states, an edge or valley is the mean of those that fold onto one k-point of the cell. Changes are from the same cell with no dopant, and an edge's own shift is against the mean potential at the cores of the host's atoms beyond the dopant's neighbours. A share on an atom is that of the weight within all the atoms' spheres. Carriers count as free where over half of their orbital (or 35%, if that gives a whole number of them) lies on the host's few states nearest the edge, or nearly all on its nearest dozen, and the edge itself holds some. Two filled orbitals that share one such state evenly count as one. The plane waves reach 430 eV, with the PAW files C_GW, P_GW and Si_GW. The undoped host's Fermi surface for that many carriers comes from fine k-meshes of its primitive cell, in the same method, at 0 K, and gives the rigid bands' values. The unfolded band's shift and slope at 2 pairs of k-points then give the values with the dopant, and those with the same carriers in a uniform background in its place. Those points lie away from the array's Bragg planes, on HSE06's surface for the nearest of 0.5, 1, 2 or 3 carriers in the cell. An ordered array also slows an orbital just by mixing in the host's states that it folds nearby, as a random alloy wouldn't. So the slope is divided by that which the same mixture of up to 14 of the nearest would have in the rigid bands. The Fermi level and the edges keep the array's repulsion between those states, except among nearly level ones, whose mean is taken. The optical mass is ne²/ε₀ωp², with ωp unscreened, so a measured plasma edge lies lower by about √ε∞. It has no enhancement by phonons. None of these functionals has the carriers' dynamical screening, which narrows a real doped crystal's gap, and only the hybrid has part of their exchange. The array folds host states near the conduction edge onto each other, and the dopant's self-consistent potential mixes them. The scattering potential is the root-mean-square matrix element between those that first become nearly level, about 0.00 eV from the edge and 1.18 Å⁻¹ apart, times the cell's volume. Where a second band is nearly level at the same wavevector, the mean includes the element with it too, which may be zero by symmetry. In the Born approximation the rate of scattering between them goes as its square. It isn't a mobility, and says nothing of scattering between other states. It's left out where the dopant mixes them strongly with further levels.", "known_error": "The masses missed our check against measured plasma energies: for 10 pairs of host and dopant, HSE06's median error was 32%, and the meta-GGAs' 19 to 34%. In HSE06, Mo in In₂O₃ got no mass, and counts as a miss. P in Ge was within 1%, Sn in In₂O₃ about 10% too light, C in GaAs 45% too heavy, and Nb in SrTiO₃ 65% too light. Two labs' masses for Al in ZnO themselves differ by a factor of 1.8. The rise of the absorption edge, or of the Fermi level over the valence edge, missed our check: for 10 donors in oxides and GaN, HSE06's was always above the measured one, by a median of 0.24 eV, or 82%, and the meta-GGAs' by 0.23 to 0.29 eV. It had the right order in 39 of the 41 pairs of one lab's samples that differ by over 0.05 eV. The gap's narrowing by carriers missed our check: for Si in β-Ga₂O₃ and Zn in GaAs, HSE06 gave only about 12% of that inferred from measurements, and the meta-GGAs about 5%. In our tests on F in ZnO and Al in Si, a cutoff of 620 eV with finer grids moved the meta-GGAs' change of gap, Fermi level and mass by at most 1%. For Al in 54 atoms of Si, a finer k-mesh moved HSE06's by 3%, 1% and under 1%. The array's shape matters. For 147 dopants in two shapes of cell, scaled to one concentration, r²SCAN's change of gap differed by a median of 0.012 eV (28% of it), and for one in ten by over 0.04 eV, or more than its own size. Between two shapes of cell, for 120 donors and acceptors in r²SCAN, the dopant's effect on the Fermi level differed by a median of 0.006 eV (2% of its depth), and for one in ten by over 0.04 eV (9%). Its effect on the mass differed by under 4% of the mass for nine in ten.", "HSE06, a screened hybrid": {"k_mesh": "2×2×2, shifted off Γ", "spin": "It was run without spin.", "outcome": "Each dopant gives 1 free electron to the host's conduction band, or 7.6×10²⁰ cm⁻³.", "undoped_gap_eV": 3.136, "gap_change_eV": -0.097, "conduction_edge": {"shift_eV": -0.099, "weight_kept_percent": 94, "on_the_dopant_percent": 1.8, "split_between": [{"shift_eV": -0.25, "weight_percent": 28}, {"shift_eV": -0.035, "weight_percent": 72}]}, "valence_edge": {"shift_eV": -0.002, "weight_kept_percent": 98, "on_the_dopant_percent": 2.4}, "free_electrons": {"with_the_dopant": {"fermi_level_above_the_conduction_edge_eV": 0.302, "fermi_level_above_the_valence_edge_eV": 3.34, "optical_mass_in_electron_masses": 0.409, "unscreened_plasma_energy_eV": 1.6}, "undoped_in_a_uniform_background": {"gap_change_eV": -0.026, "fermi_level_above_the_conduction_edge_eV": 0.291, "optical_mass_in_electron_masses": 0.407, "unscreened_plasma_energy_eV": 1.6}, "undoped_with_rigid_bands": {"fermi_level_above_the_conduction_edge_eV": 0.288, "optical_mass_in_electron_masses": 0.411, "optical_mass_by_axis": {"across c": 0.364, "along c": 0.557}, "unscreened_plasma_energy_eV": 1.59, "states_at_the_fermi_level_per_eV_cm3": 5.6e+21}}, "band_at_the_fermi_surface": {"slope_over_the_undoped_band's": 1.01, "at_each_pair_of_k_points": [1.02, 0.99], "with_only_the_seven_nearest_put_down_to_the_array": 1.01, "with_the_array's_own_slowing": 1.01, "weight_kept_percent": 98, "on_the_dopant_percent": 2.2, "mostly_in_its_shell": "p", "on_the_replaced_atom_when_undoped_percent": 0.3}, "scattering_potential_for_electrons_eV_ang3": 91.0}, "r²SCAN, a meta-GGA": {"k_mesh": "4×4×4, shifted off Γ", "spin": "It was run without spin.", "outcome": "Each dopant gives 1 free electron to the host's conduction band, or 7.6×10²⁰ cm⁻³.", "undoped_gap_eV": 2.605, "gap_change_eV": -0.078, "conduction_edge": {"shift_eV": -0.082, "weight_kept_percent": 95, "on_the_dopant_percent": 1.9, "split_between": [{"shift_eV": -0.203, "weight_percent": 29}, {"shift_eV": -0.029, "weight_percent": 66}]}, "valence_edge": {"shift_eV": -0.004, "weight_kept_percent": 98, "on_the_dopant_percent": 2.3}, "free_electrons": {"with_the_dopant": {"fermi_level_above_the_conduction_edge_eV": 0.301, "fermi_level_above_the_valence_edge_eV": 2.828, "optical_mass_in_electron_masses": 0.42, "unscreened_plasma_energy_eV": 1.57}, "undoped_in_a_uniform_background": {"gap_change_eV": -0.006, "fermi_level_above_the_conduction_edge_eV": 0.29, "optical_mass_in_electron_masses": 0.419, "unscreened_plasma_energy_eV": 1.58}, "undoped_with_rigid_bands": {"fermi_level_above_the_conduction_edge_eV": 0.29, "optical_mass_in_electron_masses": 0.419, "optical_mass_by_axis": {"across c": 0.374, "along c": 0.554}, "unscreened_plasma_energy_eV": 1.58, "states_at_the_fermi_level_per_eV_cm3": 5.7e+21}, "rigid_bands'_change_with_spin_orbit_coupling": {"fermi_level's_depth_eV": 0.0, "optical_mass_percent": 0}}, "band_at_the_fermi_surface": {"slope_over_the_undoped_band's": 1.0, "at_each_pair_of_k_points": [1.02, 0.99], "with_only_the_seven_nearest_put_down_to_the_array": 1.0, "with_the_array's_own_slowing": 1.0, "weight_kept_percent": 98, "on_the_dopant_percent": 2.2, "mostly_in_its_shell": "p", "on_the_replaced_atom_when_undoped_percent": 0.3}, "scattering_potential_for_electrons_eV_ang3": 75.0}, "TASK, a meta-GGA made for band gaps": {"k_mesh": "4×4×4, shifted off Γ", "spin": "It was run without spin.", "outcome": "Each dopant gives 1 free electron to the host's conduction band, or 7.6×10²⁰ cm⁻³.", "undoped_gap_eV": 2.955, "gap_change_eV": -0.101, "conduction_edge": {"shift_eV": -0.102, "weight_kept_percent": 96, "on_the_dopant_percent": 2.0, "split_between": [{"shift_eV": -0.244, "weight_percent": 30}, {"shift_eV": -0.038, "weight_percent": 66}]}, "valence_edge": {"shift_eV": -0.001, "weight_kept_percent": 98, "on_the_dopant_percent": 2.4}, "free_electrons": {"with_the_dopant": {"fermi_level_above_the_conduction_edge_eV": 0.35, "fermi_level_above_the_valence_edge_eV": 3.204, "optical_mass_in_electron_masses": 0.4, "unscreened_plasma_energy_eV": 1.61}, "undoped_in_a_uniform_background": {"gap_change_eV": -0.02, "fermi_level_above_the_conduction_edge_eV": 0.337, "optical_mass_in_electron_masses": 0.406, "unscreened_plasma_energy_eV": 1.6}, "undoped_with_rigid_bands": {"fermi_level_above_the_conduction_edge_eV": 0.336, "optical_mass_in_electron_masses": 0.406, "optical_mass_by_axis": {"across c": 0.372, "along c": 0.494}, "unscreened_plasma_energy_eV": 1.6, "states_at_the_fermi_level_per_eV_cm3": 5.2e+21}}, "band_at_the_fermi_surface": {"slope_over_the_undoped_band's": 1.01, "at_each_pair_of_k_points": [1.03, 1.0], "with_only_the_seven_nearest_put_down_to_the_array": 1.01, "with_the_array's_own_slowing": 1.01, "weight_kept_percent": 98, "on_the_dopant_percent": 2.2, "mostly_in_its_shell": "d", "on_the_replaced_atom_when_undoped_percent": 0.3}, "scattering_potential_for_electrons_eV_ang3": 89.0}, "LAK, a meta-GGA made for gaps and bonding": {"k_mesh": "4×4×4, shifted off Γ", "spin": "It was run without spin.", "outcome": "Each dopant gives 1 free electron to the host's conduction band, or 7.6×10²⁰ cm⁻³.", "undoped_gap_eV": 3.008, "gap_change_eV": -0.101, "conduction_edge": {"shift_eV": -0.104, "weight_kept_percent": 94, "on_the_dopant_percent": 2.0, "split_between": [{"shift_eV": -0.263, "weight_percent": 27}, {"shift_eV": -0.035, "weight_percent": 71}]}, "valence_edge": {"shift_eV": -0.003, "weight_kept_percent": 98, "on_the_dopant_percent": 2.2}, "free_electrons": {"with_the_dopant": {"fermi_level_above_the_conduction_edge_eV": 0.297, "fermi_level_above_the_valence_edge_eV": 3.205, "optical_mass_in_electron_masses": 0.433, "unscreened_plasma_energy_eV": 1.55}, "undoped_in_a_uniform_background": {"gap_change_eV": -0.019, "fermi_level_above_the_conduction_edge_eV": 0.285, "optical_mass_in_electron_masses": 0.43, "unscreened_plasma_energy_eV": 1.56}, "undoped_with_rigid_bands": {"fermi_level_above_the_conduction_edge_eV": 0.284, "optical_mass_in_electron_masses": 0.432, "optical_mass_by_axis": {"across c": 0.387, "along c": 0.563}, "unscreened_plasma_energy_eV": 1.55, "states_at_the_fermi_level_per_eV_cm3": 5.8e+21}}, "band_at_the_fermi_surface": {"slope_over_the_undoped_band's": 1.0, "at_each_pair_of_k_points": [1.02, 0.98], "with_only_the_seven_nearest_put_down_to_the_array": 1.0, "with_the_array's_own_slowing": 1.0, "weight_kept_percent": 97, "on_the_dopant_percent": 2.4, "mostly_in_its_shell": "d", "on_the_replaced_atom_when_undoped_percent": 0.3}, "scattering_potential_for_electrons_eV_ang3": 96.0}, "agreement": "The methods agree on the number of free carriers. At the undoped lattice the gap narrows in HSE06, r²SCAN, TASK and LAK. Against the rigid bands', the optical mass changes by no more than 8% in HSE06, r²SCAN, TASK and LAK."}, "run_times": ["PBEsol relaxation of a doped cell in VASP, 12 runs (72 atoms): 135 to 414 s each on 8 vCPUs (AMD EPYC, Intel Xeon).", "r²SCAN relaxation of a doped cell in VASP, 5 runs (72 to 128 atoms): 551 to 2,421 s each on 32 vCPUs (AMD EPYC, Intel Xeon).", "r²SCAN bands of the doped cell in VASP (128 atoms): 1,161 s on 32 vCPUs (AMD EPYC).", "r²SCAN stress of the doped cell in VASP (128 atoms): 1,762 s on 32 vCPUs (Intel Xeon).", "r²SCAN stress of the undoped cell in VASP (128 atoms): 677 s on 32 vCPUs (AMD EPYC).", "r²SCAN bands of the undoped cell in VASP (128 atoms): 882 s on 32 vCPUs (AMD EPYC).", "r²SCAN bands of the undoped cell with carriers in a uniform background in VASP (128 atoms): 900 s on 32 vCPUs (AMD EPYC).", "TASK bands of the doped cell in VASP (128 atoms): 852 s on 32 vCPUs (AMD EPYC).", "TASK bands of the undoped cell in VASP (128 atoms): 765 s on 32 vCPUs (AMD EPYC).", "TASK bands of the undoped cell with carriers in a uniform background in VASP (128 atoms): 817 s on 32 vCPUs (AMD EPYC).", "LAK bands of the doped cell in VASP (128 atoms): 1,049 s on 32 vCPUs (Intel Xeon).", "LAK bands of the undoped cell in VASP (128 atoms): 744 s on 32 vCPUs (Intel Xeon).", "LAK bands of the undoped cell with carriers in a uniform background in VASP (128 atoms): 855 s on 32 vCPUs (AMD EPYC).", "HSE06 bands of the doped cell in VASP (128 atoms): 6,648 s on 32 vCPUs (AMD EPYC).", "HSE06 bands of the undoped cell in VASP (128 atoms): 5,577 s on 32 vCPUs (AMD EPYC).", "HSE06 bands of the undoped cell with carriers in a uniform background in VASP (128 atoms): 6,717 s on 32 vCPUs (AMD EPYC)."]}